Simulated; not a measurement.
{"formula": "Ba2MnGe2O7", "space_group": "P-42_1m", "property": "lattice thermal conductivity", "of": {"temperature_K": 600}, "method": {"name": "the phonons' Boltzmann equation with three-phonon, four-phonon and isotope scattering but none by spins, and wave-like tunnelling between branches, on forces from r²SCAN+U", "program": "The DFT code, phono3py 4.13 and FourPhonon 1.3, with our own scripts for the force constants", "known_error": "In our tests near 300 K, some in PBEsol, crystals that were too anharmonic for this method or had imaginary modes came out at 0.3 to 4 times the measured value."}, "notes": ["The crystal is taken as perfectly ordered, and any mixing of its elements on one kind of site, as in a solid solution, would usually lower the conductivity, and greatly if their masses differ widely.", "The forces are those of the antiferromagnetic state that was calculated, at 0 K. Heat that the spins carry is left out, and so is their scattering of phonons. That scattering would lower the lattice's part, above all where the spins are disordered. In our test at 300 K, MnF₂, MnO and MnTe, and NiO and Fe₂O₃ with a U, came out at 0.7 to 1.4 times their measured conductivities, but Cr₂O₃ at 3.4 times.", "An element's sites are numbered in the order in which the structure lists them.", "Wavevectors q are in the reciprocal axes of the conventional cell.", "The remaining notes are on the crystal's structure and ground state.", "In our tests on oxides of divalent Mn or Ni, the gap in r²SCAN with a U was mostly too narrow, by up to 1.8 eV.", "r²SCAN+U can choose the wrong magnetic order, or give one to a crystal that really has none."], "caution": "Some of these results are doubtful; see the notes after them.", "values": {"conductivity_W_per_m_K": null}, "structure": {"cell": {"a": 8.522, "c": 5.531}, "sites": [["Ba", "4e", 0.1656, 0.6656, 0.4922], ["Mn", "2a", 0, 0, 0], ["Ge", "4e", 0.361, 0.861, 0.0448], ["O", "2c", 0, 0.5, 0.8372], ["O", "4e", 0.3618, 0.8618, 0.7329], ["O", "8f", 0.0784, 0.1891, 0.8062]], "relaxed_in": "r²SCAN+U (U = 1.7 eV on Mn)", "starting_structure": "a calculated one from the Materials Project"}, "ground_state": {"method": "r²SCAN+U", "program": "dft", "energy_above_hull_meV_per_atom": 0, "magnetic_order": "antiferromagnetic"}, "notes_on_the_results": {"notes": ["The conductivity isn't settled, since at 600 K the calculated widths of its phonons are on average 8.3% of their frequencies, and we trust this perturbation theory only up to 8%. The fitted force constants give no imaginary phonon.", "The solution itself came to 1.14 W/(m K), as a mean over directions. That and the figures below may be far off, and count as no values. In our tests, crystals that were too anharmonic mostly came out at 0.4 to 0.9 times their measured conductivities, but CuI at 4 times. The force constants were fitted to the forces in 58 randomly displaced supercells, with Born charges found by perturbation theory with PBEsol+U, on the crystal as relaxed in that, with a U of 3.9 eV on Mn.", "By direction, the solution came to 1.24 W/(m K) in the plane of a and b, and 0.93 along c.", "The heat capacity is 2.30 MJ/(m³ K). In displacements as large as classical thermal motion's, the cubic forces are 24% of the harmonic ones. The strongest bonds set that figure, which says little of a loosely held atom. Over all the modes, most of which carry little heat, the phonons' widths are on average 8.3% of their frequencies. Four-phonon collisions make 22% of the scattering of those that carry the heat.", "Half of the heat is carried by phonons below 37 cm⁻¹, and nine tenths below 307, in a spectrum that reaches 849 and whose widest gap runs from 516 to 696. Half is carried by free paths of over 12 nm, in modes that hold 0.41% of the heat capacity. Half is carried by phonons that are faster than 2.3 km/s, and half by those that live longer than 4.9 ps. These medians follow whichever modes still carry the heat, so more scattering can raise them.", "By frequency, in steps of 100 cm⁻¹ from zero, the shares of the heat are 79, 7, 3, 4, 1, 0, 0 and 5%. By branch, counted from the lowest at each wavevector, the first 6 carry 24, 32, 15, 3, 1 and 1%, and the other 66 together 24%.", "These are the 8 modes with the largest shares of the heat on this mesh of 225 wavevectors, each with its number of equivalent wavevectors, its frequency, speed and lifetime, and their joint share: branch 2 at q = (1/5, 0, 0), ×4, 21 cm⁻¹, 2.6 km/s, 36 ps, 13.1%; branch 1 at q = (1/5, 0, 1/9), ×8, 25 cm⁻¹, 2.3 km/s, 17 ps, 7.7%; branch 3 at q = (1/5, 0, 0), ×4, 37 cm⁻¹, 4.3 km/s, 6.2 ps, 6.1%; branch 2 at q = (1/5, 0, 1/9), ×8, 27 cm⁻¹, 2.5 km/s, 9.0 ps, 4.9%; branch 3 at q = (0, 0, 1/9), ×2, 32 cm⁻¹, 4.8 km/s, 8.0 ps, 3.8%; branch 1 at q = (1/5, 1/5, 0), ×4, 26 cm⁻¹, 2.2 km/s, 16 ps, 3.4%; branch 2 at q = (1/5, 1/5, 1/9), ×8, 32 cm⁻¹, 2.3 km/s, 7.6 ps, 3.0%; branch 3 at q = (1/5, 1/5, 0), ×4, 53 cm⁻¹, 3.8 km/s, 3.6 ps, 2.3%. The modes nearest Γ also stand for the longer waves that the mesh misses, so their shares, and those of the lowest frequencies, depend on the mesh. The four-phonon rates are sampled at random, so the lifetime and share of a mode that is scattered mostly that way can be far off.", "It would be 21% higher without four-phonon scattering, the same with one isotope of each element, and the same by relaxation times. Tunnelling between modes gives 40% of it, or 0.45 W/(m K), which is left out of the shares of the heat above. Our own correction for the longest sound waves, which phono3py's mesh samples poorly, gives 12% of the conductivity. In grains of 100 nm, whose walls scatter every phonon, it is 1.01 W/(m K), or 89% as much. That includes 0.45 W/(m K) of tunnelling, which was calculated again with the walls' scattering added to the modes' widths. Of the heat in those grains, tunnelling aside, half is carried below 43 cm⁻¹ and nine tenths below 339, and the lowest three branches carry 65%. With tunnelling, the conductivity within such a grain is 1.09 W/(m K) along a, 1.09 along b and 0.85 along c. Tunnelling isn't calculated again for the mean values without four-phonon scattering and with one isotope of each element, but is held at 0.45 W/(m K).", "By the fitted force constants, the lowest optical mode at Γ is 54 cm⁻¹, moving the atoms mostly perpendicular to c, with 90% of its kinetic energy on Ba; and the lowest mode of the waves that double the cell, at X, is 46 cm⁻¹, moving the atoms mostly along c, with 51% of its kinetic energy on Ba, 21% on O (12% on O3) and 20% on Ge. A mode can be low because its atoms are heavy, so these shares needn't show which atom is held most loosely.", "At 600 K its phonons are strongly damped. Heat then also shifts their frequencies, which is left out, and can change the value by a third or more.", "A separate calculation of its harmonic spectrum, by frozen waves, found no imaginary mode at its own wavevectors."]}, "run_times": {"this_property": ["Drawing of randomly displaced supercells: 2 s on 4 vCPUs (AMD EPYC).", "r²SCAN+U single point, 62 runs (spin-polarised): from 16 s (72 atoms, 3 k-points) to 54 s (120 atoms, 4 k-points) on 16 vCPUs (AMD EPYC), summing to 30 min.", "PBEsol+U single point (24 atoms, 24 k-points, spin-polarised): 22 s on 4 vCPUs (AMD EPYC).", "PBEsol+U single point (24 atoms, 90 k-points, spin-polarised): 16 s on 16 vCPUs (AMD EPYC).", "PBEsol+U relaxation (24 atoms, 24 k-points, spin-polarised, 6 steps): 17 s on 16 vCPUs (AMD EPYC).", "PBEsol+U single point with band energies, 2 runs (24 atoms, 90 k-points, spin-polarised): 19 s (bands at 6 k-points) and 25 s (bands at 27 k-points) on 16 vCPUs (AMD EPYC).", "PBEsol+U DFPT permittivity and Born charges with their ground state (24 atoms, 54 k-points, further k-points of its own for the field's response, spin-polarised): 73 s on 16 vCPUs (AMD EPYC).", "phono3py and FourPhonon, phonon Boltzmann transport with three-phonon scattering and randomly sampled four-phonon processes, after a fit of force constants to given forces (24 atoms, 225 three-phonon q-points): 2.8 min on 16 vCPUs (Intel Xeon).", "Together these used 9.5 vCPU-hours."]}}